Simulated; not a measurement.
{"series": "Loss of NH3 from Ti(NH3)Z4 as a neutral molecule, in the gas", "what_changes": "the ligand Z, which stays", "about": "These values are gathered from the members' own records, and the series may have further members that aren't given here. A pair of members is compared in the methods that have both. The methods disagree on it if two put it in opposite orders, each by more than any stated margin, and it's otherwise too close to tell if one is within that margin. Signs are counted likewise. A percentage is null where the mean size is within the margin. Agreement between methods doesn't show that they're right.", "quantities": [{"quantity": "the reaction's enthalpy at 298 K, in kJ/mol", "methods_and_checks": ["Single points, in Gaussian bases, on PBE0-D3(BJ) structures, with shared vibrational and spin–orbit terms. CCSD(T) is in a triple-zeta basis, with MP2's correction to quadruple zeta. A member may never have been made. The check that follows covers only the members that are marked as within it. On 25 measured binding enthalpies of neutral ligands (mostly CO on transition metals, and amines and ethers on group 13), ωB97M-V is off by a mean of 13 kJ/mol (12%), and misses the marks that were set beforehand."], "members": [{"member": "TiF4(NH3) (Z = F)", "ωB97M-V": 73.1, "PBE0-D3(BJ)": 72.0, "r²SCAN-D4": 74.8, "ωB97M(2)": 74.0, "CCSD(T)": 79.0}, {"member": "TiCl4(NH3) (Z = Cl)", "ωB97M-V": 65.2, "PBE0-D3(BJ)": 66.1, "r²SCAN-D4": 64.5, "ωB97M(2)": 64.6, "CCSD(T)": 65.6}, {"member": "Ti(NMe2)4(NH3) (Z = NMe2, dimethylamido)", "note": "In the lowest form found, NH3 is only loosely held, over 1.3 times the sum of the covalent radii from the centre.", "ωB97M-V": 13.2, "PBE0-D3(BJ)": 13.7, "r²SCAN-D4": 13.7, "ωB97M(2)": 12.7, "CCSD(T)": 13.7}, {"member": "Ti(OMe)4(NH3) (Z = OMe, methoxo)", "ωB97M-V": 42.9, "PBE0-D3(BJ)": 39.0, "r²SCAN-D4": 42.3, "ωB97M(2)": 44.0, "CCSD(T)": 49.6}], "agreement": {"margin": 4.0, "all methods": {"on_each_member's_sign": {"agree": 4, "disagree": 0}, "on_each_pair's_order": {"agree": 6, "disagree": 0}}, "PBE0-D3(BJ) against ωB97M-V": {"on_each_member's_sign": {"agree": 4, "disagree": 0}, "on_each_pair's_order": {"agree": 6, "disagree": 0}, "mean_difference": -0.9, "mean_absolute_difference_as_percent_of_the_mean_size": 3.3, "mean_absolute_difference_in_changes_between_members_as_percent_of_their_mean_size": 7.9}, "r²SCAN-D4 against ωB97M-V": {"on_each_member's_sign": {"agree": 4, "disagree": 0}, "on_each_pair's_order": {"agree": 6, "disagree": 0}, "mean_difference": 0.225, "mean_absolute_difference_as_percent_of_the_mean_size": 1.8, "mean_absolute_difference_in_changes_between_members_as_percent_of_their_mean_size": 4.1}, "ωB97M(2) against ωB97M-V": {"on_each_member's_sign": {"agree": 4, "disagree": 0}, "on_each_pair's_order": {"agree": 6, "disagree": 0}, "mean_difference": 0.225, "mean_absolute_difference_as_percent_of_the_mean_size": 1.6, "mean_absolute_difference_in_changes_between_members_as_percent_of_their_mean_size": 3.2}, "CCSD(T) against ωB97M-V": {"on_each_member's_sign": {"agree": 4, "disagree": 0}, "on_each_pair's_order": {"agree": 6, "disagree": 0}, "mean_difference": 3.38, "mean_absolute_difference_as_percent_of_the_mean_size": 6.9, "mean_absolute_difference_in_changes_between_members_as_percent_of_their_mean_size": 12.0}}}, {"quantity": "the length of the bond that breaks, in Å", "methods_and_checks": ["Relaxed in PBE0-D3(BJ), in the DFT code. On 33 measured gas-phase bond lengths, PBE0-D3(BJ) is off by a mean of 0.009 Å (0.5%), and passes the marks that were set beforehand."], "members": [{"member": "TiF4(NH3) (Z = F)", "PBE0-D3(BJ)": 2.3}, {"member": "TiCl4(NH3) (Z = Cl)", "PBE0-D3(BJ)": 2.273}, {"member": "Ti(OMe)4(NH3) (Z = OMe, methoxo)", "PBE0-D3(BJ)": 2.296}]}]}